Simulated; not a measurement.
{"formula": "ZrRhIrSn", "space_group": "F-43m", "property": "relaxed structure and formation energy", "method": {"name": "r²SCAN", "program": "our DFT code", "known_error": "On alloys and other crystals with few anions or none in our tests, it missed measured formation enthalpies by 0.05 eV per atom and volumes by 1.5% on average. Its competing phases and elements may have used any of our builds. Put on one zero, their energies agreed within 0.13 meV per atom in nine of ten, but about one magnetic run in fifty ended in another state."}, "notes": ["A learned potential took the relaxation's first steps, and DFT finished it. No distortion of lower symmetry was looked for, except any that an order of spins or orbitals brings, so the crystal may be unstable against one.", "The values with spin–orbit coupling rest on a further run, with no atom moved and the spins started along c. All the others leave it out. In our tests on six compounds, our DFT code and VASP differed by 0.01 eV per atom on average in the coupling's effect on the formation energy.", "The hull is built from a list of measured and predicted phases of these elements, in the same method. Most of those were relaxed by a learned potential and then loosely by DFT, which in a few left the potential's cell as it was.", "In our tests the cohesive energies of 22 transition metals missed by 0.4 eV per atom on average, and a compound carries its elements' errors in proportion.", "Our list of phases has no other structure of this formula, so none was compared.", "r²SCAN puts grey tin, the reference for Sn, about 0.1 eV per atom too far below white tin, the metal (against the real difference in Mehl et al., arXiv:2010.07168). So a metal's formation energy can be about 0.1 eV too high for each Sn atom, as our fit to measured intermetallics also finds, with a wide scatter. That changes its energy above the hull only where elemental Sn is a competing phase.", "The magnetic orders were compared without spin–orbit coupling, which is strong on Rh, and can change which is lowest."], "caution": "Some of these results are doubtful; see the notes after them.", "values": {"formation_energy_eV_per_atom": -0.697, "energy_above_hull_meV_per_atom": 106, "cohesive_energy_eV_per_atom": 6.08, "band_gap_eV": 0.0, "states_at_fermi_level_per_eV_per_atom": null, "unenhanced_sommerfeld_coefficient_mJ_per_K2_per_mol_of_atoms": null, "density_g_per_cm3": 12.17, "volume_Å3_per_atom": 17.23, "magnetic_order": "antiferromagnetic", "kind_of_order_is_decided_in_this_method": true, "net_moment_μB_per_formula_unit": 0.0, "formation_energy_with_spin_orbit_eV_per_atom": -0.684, "band_gap_with_spin_orbit_eV": 0.0, "states_at_fermi_level_with_spin_orbit_per_eV_per_atom": null, "dimensions_of_bonding": 3, "is_polar": false, "nearest_neighbours_Å": {"Rh–Sn": 2.82, "Zr–Ir": 2.82}, "neighbours": {"Zr": "4 Ir at 2.82 Å, 4 Rh at 2.82 Å and 6 Sn at 3.25 Å", "Rh": "4 Sn at 2.82 Å, 4 Zr at 2.82 Å and 6 Ir at 3.25 Å", "Ir": "4 Zr at 2.82 Å, 4 Sn at 2.82 Å and 6 Rh at 3.25 Å", "Sn": "4 Rh at 2.82 Å, 4 Ir at 2.82 Å and 6 Zr at 3.25 Å"}, "lowest_mixture_of_other_formulas": [{"formula": "Zr2Rh3Sn2", "space_group": "R3m", "share_of_atoms": 0.503, "formation_energy_eV_per_atom": -0.867, "structure_is_by_analogy": true}, {"formula": "Zr2Ir5Sn", "space_group": "Pbam", "share_of_atoms": 0.384, "formation_energy_eV_per_atom": -0.793, "structure_is_by_analogy": true}, {"formula": "Rh5Sn7", "space_group": "I4mm", "share_of_atoms": 0.082, "formation_energy_eV_per_atom": -0.453, "structure_is_by_analogy": true}, {"formula": "ZrIrSn", "space_group": "P-62c", "share_of_atoms": 0.031, "formation_energy_eV_per_atom": -0.832, "structure_is_from": "the Materials Project"}], "energy_above_that_mixture_meV_per_atom": 106}, "structure": {"cell": {"a": 6.509}, "sites": [["Zr", "4a", 0, 0, 0], ["Rh", "4c", 0.25, 0.25, 0.25], ["Ir", "4d", 0.75, 0.75, 0.75], ["Sn", "4b", 0.5, 0.5, 0.5]], "relaxed_in": "r²SCAN", "before_relaxation": {"source": "a calculated one from the Alexandria database", "space_group": "F-43m", "cell": {"a": 6.558}, "sites": [["Zr", "4a", 0, 0, 0], ["Rh", "4c", 0.25, 0.25, 0.25], ["Ir", "4d", 0.75, 0.75, 0.75], ["Sn", "4b", 0.5, 0.5, 0.5]]}}, "notes_on_the_results": {"notes": ["The formation energy is relative to ω-Zr (lower in r²SCAN than its usual form), fcc Rh, fcc Ir and grey Sn.", "DFT often gives a metal weak moments that the real one lacks, so this one's may not be real.", "No value is given for the states at the Fermi level or the Sommerfeld coefficient, since the states vary too steeply with energy there for an average to describe them."]}, "run_times": {"relaxation_and_ground_state": ["The learned potential PET-MAD, first guess at the structure, which DFT may not use (4 atoms): 10 s on 4 vCPUs (Intel Xeon).", "Our DFT code, r²SCAN single point, 10 runs: from 5 s (4 atoms, 8×8×8 k-mesh, light settings) to 24 s (8 atoms, 256 k-points, spin-polarised, light settings) on 4 vCPUs (Intel Xeon), summing to 1.8 min.", "Our DFT code, r²SCAN single point (8 atoms, 1,728 k-points, spin-polarised): 42 s on 16 vCPUs (Intel Xeon).", "Our DFT code, r²SCAN relaxation, 4 runs (4 atoms): from 6 s (8×8×8 k-mesh, 2 steps) to 28 s (3,456 k-points, 4 steps) on 4 vCPUs (Intel Xeon), summing to 63 s.", "Our DFT code, r²SCAN single point with band energies (8 atoms, 1,728 k-points, bands at 154 k-points, spin-polarised): 63 s on 16 vCPUs (Intel Xeon).", "Our DFT code, r²SCAN single point with density of states (8 atoms, 196 k-points, 1,568-point k-mesh for the density of states, spin-polarised): 19 s on 16 vCPUs (Intel Xeon).", "Our DFT code, r²SCAN+SOC single point with density of states (8 atoms, 196 k-points, 1,568-point k-mesh for the density of states): 2.0 min on 16 vCPUs (Intel Xeon).", "Together these used 77 vCPU-minutes."]}}